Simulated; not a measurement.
{"formula": "HfCo2Au", "space_group": "P4/mmm", "property": "plasma frequency and Fermi velocity", "method": {"name": "r²SCAN", "program": "The DFT code and BoltzTraP2 26.3.1", "known_error": "In our tests on 28 metals, its plasma frequencies missed the measured ones by 13% in the median and were mostly too high, most of all in the magnets Fe and FeSn, at 1.7 and 2.6 times the measured."}, "notes": ["BoltzTraP2 interpolated the bands from 810 irreducible k-points. The sums over the Fermi surface are at 300 K, without spin–orbit coupling. The plasma frequency is Drude's, unscreened. All electrons are taken to have one mean free path λ, which isn't calculated. Correlations that make electrons heavier are left out.", "These are the figures of the magnetic order that is given, and can change much with that order.", "The remaining notes are on the crystal's structure and ground state.", "r²SCAN puts the magnetic metals Cr, Fe and Co too low in energy beside many of their compounds, so one that has been made can seem unstable, most of all where that element is among its competing phases.", "r²SCAN can give a metal moments that are too large, or that the real one lacks, and can choose the wrong order."], "structure": {"cell": {"a": 3.963, "c": 3.606}, "sites": [["Hf", "1a", 0, 0, 0], ["Co", "2e", 0, 0.5, 0.5], ["Au", "1c", 0.5, 0.5, 0]], "relaxed_in": "r²SCAN", "starting_structure": "a calculated one from the Alexandria database"}, "values": {"plasma_frequency_eV": 2.97, "rms_fermi_velocity_1e5_m_per_s": 4.15, "resistivity_times_mean_free_path_1e-16_ohm_m2": 26.4, "lowest_plasma_frequency_eV": 2.71, "highest_plasma_frequency_eV": 3.09, "resistivity_times_mean_free_path_along_best_axis_1e-16_ohm_m2": 24.4, "resistivity_times_mean_free_path_along_worst_axis_1e-16_ohm_m2": 31.8, "spin_polarisation_of_current_percent": -26}, "ground_state": {"method": "r²SCAN", "program": "dft", "energy_above_hull_meV_per_atom": 154, "magnetic_order": "ferromagnetic"}, "notes_on_the_results": {"notes": ["The plasma frequency is 3.09 eV in the ab plane and 2.71 along c, with a root mean square of 2.97.", "The resistivity times λ is 24.4 × 10⁻¹⁶ Ω m² in the ab plane and 31.8 along c, with a harmonic mean of 26.4.", "The mean plasma frequency is 1.81 eV for the majority spin and 2.36 eV for the minority spin, which add in squares. In these sums the two spins have 0.03 and 0.24 states per eV and atom, with root-mean-square velocities of 7.15 and 3.52 × 10⁵ m/s. With one relaxation time, the current's spin polarisation is 26%, in favour of the minority spin."]}, "run_times": {"this_property": ["r²SCAN single point with band energies, 5 runs (4 atoms, 3,888 k-points, spin-polarised): from 17 s (bands at 135 k-points) to 24 s (bands at 320 k-points) on 16 vCPUs (AMD EPYC), summing to 1.7 min.", "BoltzTraP2, band interpolation and Boltzmann transport, 3 runs (4 atoms, 9 bands): from 15 s (320 irreducible k-points) to 23 s (810 irreducible k-points) on 4 vCPUs (AMD EPYC), summing to 57 s.", "Together these used 31 vCPU-minutes."]}}